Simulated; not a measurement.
{"formula": "Li3Ca2IrO6", "space_group": "C2/m", "property": "magnetic ground state among collinear orders", "method": {"name": "r²SCAN", "program": "dft", "known_error": "On insulators without a U in our tests, it told rightly whether a magnet has a net moment or is an antiferromagnet in 124 of 135, missed measured ordered moments by 0.4 μB on average, and gave an order to 9 of 22 that really have none. Its competing phases and elements may have used any of our builds. Put on one zero, their energies agreed within 0.13 meV per atom in nine of ten, but about one magnetic run in fifty ended in another state."}, "notes": ["The moments are spins alone, and a site's is that within a sphere whose radius is about 0.4 of its atom's shortest bond. That holds only a third to three quarters of a 4d or 5d ion's spin.", "A label such as O1 counts that element's sites, in the structure's order.", "The values with spin–orbit coupling rest on a further run, with no atom moved and the spins started along c. All the others leave it out.", "The magnetic orders were compared without spin–orbit coupling, which is strong on Ir, and can change which is lowest."], "caution": "Some of these results are doubtful; see the notes after them.", "values": {"magnetic_order": "ferromagnetic", "kind_of_order_is_decided_in_this_method": false, "net_moment_μB_per_formula_unit": 2.0, "magnetisation_T": 0.17, "site_moments_μB": {"Ir": 0.86, "O1": 0.06, "O2": [0.21, 0.07]}, "with_spin_orbit": {"sizes_of_spin_moments_μB": {"Ir": 0.78, "O": {"from": 0.06, "to": 0.18}}, "net_spin_moment_μB_per_formula_unit": 1.82}, "without_it_on_the_same_k_points": {"sizes_of_spin_moments_μB": {"Ir": 0.86, "O": {"from": 0.06, "to": 0.21}}, "net_spin_moment_μB_per_formula_unit": 2.0}, "list_of_orders_from_another_structure_or_filling": [{"order": "spins opposed in all of the Ir–Ir pairs at 5.21 Å, all at 5.47 Å and half at 5.66 Å", "energy_meV_per_magnetic_atom": -7.6}, {"order": "spins opposed in all of the Ir–Ir pairs at 5.21 Å, none at 5.47 Å and none at 5.66 Å", "energy_meV_per_magnetic_atom": -6.0}, {"order": "spins opposed in all of the Ir–Ir pairs at 5.21 Å, none at 5.47 Å and all at 5.66 Å", "energy_meV_per_magnetic_atom": -4.8}, {"order": "spins opposed in none of the Ir–Ir pairs at 5.21 Å, all at 5.47 Å and half at 5.66 Å", "energy_meV_per_magnetic_atom": -3.9}, {"order": "parallel spins", "energy_meV_per_magnetic_atom": 0}]}, "structure": {"cell": {"a": 5.462, "b": 9.933, "c": 5.22, "beta": 108.15}, "sites": [["Li", "2a", 0, 0, 0], ["Li", "4g", 0, 0.3769, 0], ["Ca", "4h", 0, 0.1682, 0.5], ["Ir", "2d", 0, 0.5, 0.5], ["O", "4i", 0.2676, 0, 0.7376], ["O", "8j", 0.2102, 0.3587, 0.7382]], "relaxed_in": "r²SCAN", "starting_structure": "a guess, made by putting other elements into a structure that a learned potential had relaxed, and scaling its cell"}, "ground_state": {"method": "r²SCAN", "program": "dft", "energy_above_hull_meV_per_atom": 49}, "notes_on_the_results": {"notes": ["By their coarse meshes of k-points, the list's energies can be several meV off.", "The runs in the list of orders had another structure, spin state or filling of the orbitals than the ground state, so their energies don't measure the coupling of its spins.", "The magnetic order is undecided, since an order that lay near or below parallel spins in rougher runs has no final run on this structure. The values are for the lowest that has one.", "This is the lowest state found from seven collinear starts. The list's distances and energies, per Ir, are from rougher runs with fewer k-points, on the structure to which parallel spins first relaxed. With the two compared states relaxed and with the full k-points, the best other state lies 3.3 meV per Ir higher. The list leaves out further states, from +1.7 up. In the list, the states at −6.0 and 0 are metals.", "Parallel spins gain 61 meV per Ir by a distortion that changes the crystal's symmetry, to which an opposed order led.", "A distortion to a lower symmetry strains the crystal by up to 0.7% and shifts atoms by up to 0.05 Å, which is averaged out in the structure that is given. Before that averaging, Ir has 6 O (2 at 1.94 and 4 at 2.03 Å).", "Another order, which lay 6.0 meV per Ir below parallel spins in the rougher runs, has no final run on this state's structure. So their lead may be smaller.", "Without a U, the gap in r²SCAN of a compound with moments on an open d shell can be several times too narrow.", "By the formula's charges, its Ir has four 5d electrons, and in an octahedron spin–orbit coupling usually leaves such an ion with no moment (J = 0). So the real crystal may well have no moments on Ir, and no order of them. In our tests K₂OsBr₆ and Ba₂YIrO₆ kept their moments even with the coupling, though both are really non-magnetic (Warzanowski et al., doi:10.1103/PhysRevB.108.125120, 2023; and Hammerath et al., arXiv:1707.06027, 2017)."]}}